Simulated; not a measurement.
{"formula": "KPtO2", "space_group": "Cmcm", "property": "a calculation that gave no result", "of": {"calculation": "magnetocrystalline anisotropy", "settings": {"functional": "r2SCAN", "self-consistent": false}}, "method": {"name": "magnetocrystalline anisotropy, for the crystal as relaxed in r²SCAN", "program": "dft"}, "notes": ["The remaining notes are on the crystal's structure and ground state.", "r²SCAN can choose the wrong magnetic order, or give one to a crystal that really has none."], "caution": "The crystal's structure or ground state is in some doubt; see the notes after the results.", "structure": {"cell": {"a": 4.392, "b": 11.633, "c": 6.045}, "sites": [["K", "4c", 0, 0.2027, 0.25], ["Pt", "4c", 0, 0.4971, 0.25], ["O", "8f", 0, 0.3915, 0.5054]], "relaxed_in": "r²SCAN", "starting_structure": "a calculated one from the Alexandria database"}, "ground_state": {"method": "r²SCAN", "program": "dft", "energy_above_hull_meV_per_atom": 31, "magnetic_order": "antiferromagnetic"}, "notes_on_the_results": {"notes": ["The anisotropy is not settled, since second variation couldn't be solved, and self-consistent runs alone aren't made for an order of so low a symmetry. The finest k-mesh has 60 points, with a smearing of 0.05 eV.", "The remaining notes are on the crystal's structure and ground state.", "In its magnetic order, a distortion strains the crystal by up to 0.6%, which is averaged out in the structure that is given.", "Where a spin is spread over several atoms, as here, the gap in r²SCAN was typically about half of HSE06's in our tests."]}, "run_times": {"this_calculation": ["r²SCAN single point with force-theorem magnetic anisotropy, stopped by an error (16 atoms, 60 k-points, spin-polarised): 84 s on 16 vCPUs (Intel Xeon).", "r²SCAN single point (16 atoms, 60 k-points, spin-polarised): 21 s on 16 vCPUs (Intel Xeon).", "pymatgen, Ewald sums of magnetic dipoles: 1 s on 4 vCPUs (AMD EPYC).", "Together these used 28 vCPU-minutes."]}}